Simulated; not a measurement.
{"formula": "KCa2MnCl8", "space_group": "P2/m", "property": "magnetic ground state among collinear orders", "method": {"name": "r²SCAN+U+rVV10 (U = 1.7 eV on Mn)", "program": "dft", "known_error": "On oxides and halides with a U in our tests, it told rightly whether a magnet has a net moment or is an antiferromagnet in 158 of 184, missed measured ordered moments by 0.3 μB on average, and gave an order to 10 of 11 that really have none. Its competing phases and elements may have used any of our builds. Put on one zero, their energies agreed within 0.13 meV per atom in nine of ten, but about one magnetic run in fifty ended in another state."}, "notes": ["The moments are spins alone, and a site's is that within a sphere whose radius is about 0.4 of its atom's shortest bond.", "A label such as Cl2 counts that element's sites, in the structure's order.", "In our tests on five chlorides and bromides, the gap in r²SCAN with a U was up to 1.5 eV too narrow."], "caution": "Some of these results are doubtful; see the notes after them.", "values": {"magnetic_order": "antiferromagnetic", "kind_of_order_is_decided_in_this_method": true, "net_moment_μB_per_formula_unit": 0.0, "site_moments_μB": {"Mn": [3.78, -3.78], "Cl2": [0.04, -0.04], "Cl3": [0.04, -0.04]}, "list_of_orders": [{"order": "the ground state's order (spins opposed in none of the Mn–Mn pairs at 6.04 Å, all at 6.49 Å and all at 8.26 Å)", "energy_meV_per_magnetic_atom": -1.0}, {"order": "spins opposed in none of the Mn–Mn pairs at 6.04 Å, all at 6.49 Å and none at 8.26 Å", "energy_meV_per_magnetic_atom": -1.0}, {"order": "spins opposed in all of the Mn–Mn pairs at 6.04 Å, none at 6.49 Å and all at 8.26 Å", "energy_meV_per_magnetic_atom": -0.7}, {"order": "spins opposed in all of the Mn–Mn pairs at 6.04 Å, none at 6.49 Å and none at 8.26 Å", "energy_meV_per_magnetic_atom": -0.7}, {"order": "parallel spins", "energy_meV_per_magnetic_atom": 0}]}, "structure": {"cell": {"a": 6.036, "b": 8.256, "c": 6.492, "beta": 92.49}, "sites": [["K", "1a", 0, 0, 0], ["Ca", "2l", 0.5, 0.2597, 0.5], ["Mn", "1b", 0, 0.5, 0], ["Cl", "2m", 0.2784, 0, 0.6412], ["Cl", "2n", 0.2479, 0.5, 0.6641], ["Cl", "4o", 0.2318, 0.3031, 0.1408]], "relaxed_in": "r²SCAN+U+rVV10 (U = 1.7 eV on Mn)", "starting_structure": "a calculated one from the Alexandria database"}, "ground_state": {"method": "r²SCAN+U+rVV10", "program": "dft", "energy_above_hull_meV_per_atom": 80}, "notes_on_the_results": {"notes": ["By their coarse meshes of k-points, the list's energies can be several meV off.", "Spins are parallel out to 6.04 Å, and opposed in all of the Mn–Mn pairs at 6.49 Å and in all at 8.26 Å. The spins form alternating (011) layers, 5.1 Å apart. With its spins parallel, the net moment is 4.00 μB per formula unit, which counts the spin outside the spheres too.", "This is the lowest state found from eight collinear starts. The list's distances and energies, per Mn, are from rougher runs with fewer k-points, on the structure relaxed from parallel spins. With the full k-points, and relaxed only where that promised a gain, this state lies 1.0 meV per Mn below parallel spins. Relaxing this order promised next to no gain, so its structure is the one to which the parallel start relaxed. The list leaves out further states, from −0.5 up.", "The electrons with a U may settle in several states, and this is the lowest that a search found in this cell."]}}